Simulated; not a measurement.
{"formula": "Ca2AsP", "space_group": "P-6m2", "property": "Bader charges", "method": {"name": "r²SCAN+rVV10, with Bader's analysis of the density", "program": "our DFT code", "known_error": "In our tests on over 100 crystals, our DFT code's and VASP's mean charges of an element differed by 0.01 e in the median, and by about 0.3 e at most, in perchlorates, where our DFT code's match a calculation with all the electrons."}, "notes": ["Sites are numbered by element in the order of the structure's list, and are given only where an element's atoms differ by 0.05 e or more.", "A Bader charge is not an oxidation state: in a salt it's usually smaller, and in an alloy it also counts how the atoms share the space.", "Our own script averages the atoms' charges, and gives any maximum of the density on a bond between two like atoms of a non-metal or metalloid to those atoms."], "caution": "The crystal's structure or ground state is in some doubt; see the notes after the results.", "structure": {"cell": {"a": 4.504, "c": 11.401}, "sites": [["Ca", "1a", 0, 0, 0], ["Ca", "1b", 0, 0, 0.5], ["Ca", "2h", "1/3", "2/3", 0.2439], ["As", "2i", "2/3", "1/3", 0.386], ["P", "2i", "2/3", "1/3", 0.1031]], "relaxed_in": "r²SCAN+rVV10", "starting_structure": "a calculated one from the Alexandria database"}, "values": {"mean_charges_e": {"Ca": 1.42, "As": -1.41, "P": -1.43}, "charges_of_unlike_sites_e": {"Ca1": 1.39, "Ca2": 1.39, "Ca3": 1.44}, "mean_basin_volumes_Å3": {"Ca": 14.6, "As": 36.8, "P": 34.2}}, "ground_state": {"method": "r²SCAN+rVV10", "program": "our DFT code", "energy_above_hull_meV_per_atom": 34, "magnetic_order": "none"}, "notes_on_the_results": {"notes": ["The remaining notes are on the crystal's structure and ground state.", "Another structure of this formula, one from Alexandria in space group P-6m2 too but with its atoms arranged differently, lies 17 meV per atom below the crystal.", "In r²SCAN+rVV10, a gap as narrow as this crystal's is often half the real one, or less."]}, "run_times": {"this_property": ["Our DFT code, r²SCAN+rVV10 single point with Bader charges (8 atoms, 256 k-points): 14 s on 4 vCPUs (Intel Xeon)."]}}